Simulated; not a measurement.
{"formula": "Mg4IrPtSn2", "space_group": "P-6m2", "property": "electron–phonon coupling and superconductivity", "method": {"name": "An attempt at harmonic phonons and their coupling to the electrons by linear response in r²SCAN, without spin–orbit coupling", "program": "dft", "known_error": "In our tests, several metals that have been made had an imaginary phonon in PBEsol, and of the 48 that didn't, three had one in r²SCAN."}, "values": {"electron_phonon_coupling_lambda": null, "superconducting_temperature_K": null}, "structure": {"cell": {"a": 4.565, "c": 8.573}, "sites": [["Mg", "2g", 0, 0, 0.3217], ["Mg", "2h", "1/3", "2/3", 0.169], ["Ir", "1a", 0, 0, 0], ["Pt", "1d", "1/3", "2/3", 0.5], ["Sn", "1e", "2/3", "1/3", 0], ["Sn", "1f", "2/3", "1/3", 0.5]], "relaxed_in": "r²SCAN", "starting_structure": "a calculated one from the Open Quantum Materials Database"}, "ground_state": {"method": "r²SCAN", "program": "dft", "energy_above_hull_meV_per_atom": 0, "magnetic_order": "none"}, "notes_on_the_results": {"notes": ["No value is given. In r²SCAN it has an imaginary harmonic phonon, of 3.7i meV at q = (0.33, 0.33, 0) in the reciprocal axes of the cell that is given. The crystal may distort, or be held by its atoms' own motion, or the functional may be wrong. A mode this small can also come from too few k-points. In that phonon, Mg has 69% of the atoms' mean square displacement and Sn 31%. That displacement is 69% in the plane of a and b and 31% along c. Of the mean square motion between Mg and its nearest neighbours (Mg, Ir, Sn and Pt), 5% is along the bonds and the rest across them. Spin–orbit coupling is left out, which may matter with Ir and Pt."]}, "run_times": {"this_property": ["r²SCAN single point, 2 runs (8 atoms): 9 s (75 k-points) and 23 s (726 k-points) on 4 vCPUs (Intel Xeon).", "r²SCAN relaxation (8 atoms, 320 k-points, 5 steps): 33 s on 4 vCPUs (Intel Xeon).", "r²SCAN relaxation (8 atoms, 726 k-points, 5 steps): 25 s on 16 vCPUs (Intel Xeon).", "r²SCAN DFPT electron–phonon coupling with its ground state, Boltzmann resistivity and Eliashberg equations, stopped early after an imaginary phonon (8 atoms, 144 k-points, 18-point q-mesh): 82 s on 60 vCPUs (Intel Xeon).", "Together these used 93 vCPU-minutes."]}}